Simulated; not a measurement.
{"formula": "C5H3ClCuNS", "space_group": "P2_1/c", "property": "orbital make-up of the electronic states", "method": {"name": "r²SCAN+rVV10, with Löwdin's projections of the states", "program": "our DFT code", "known_error": "In our tests on 61 crystals, our DFT code and VASP agreed within 0.05 eV on a centre and 1 point on a share nine times in ten, but another choice of orbitals often changes a share by 10 to 60% of itself, and typically moves a centre by 0.1 eV, or by 0.3 for an early metal's d and 0.7 for a metal's p."}, "notes": ["Our DFT code projects the states on free atoms' orbitals, made orthogonal by Löwdin's method, and our own script averages over energy, so counts and shares are approximate.", "A shell's centre is the mean energy of the middle 80% of its filled states, over all its element's atoms, and its marks are the means around their 10% and 90% points. Its count includes its share of the bonds, so a formally empty shell has one too.", "What a shell has below the lowest energy that is counted, as in the 2s bands of N, O and F, is left out, so its count can be short.", "Energies are from the valence-band top, and states are counted down to −12 eV. A shell may have gaps between its marks, so its centre is a mean and needn't be a level. Weight in a distant band can pull a mark far out, and the centre too.", "The shares of the highest filled and the lowest empty state are means over any states that are degenerate with them. Those within 0.3 eV can differ, since a flatter band nearby can outweigh that state.", "The rest of the states lies in shells that aren't named, such as most elements' outer s, or in no orbital, as between the atoms. Most metals' empty p shells aren't projected on, so their neighbours' counts and shares take in part of that weight.", "The remaining notes are on the crystal's structure and ground state.", "r²SCAN+rVV10 puts Cu's and Ag's filled d levels too high, so such a compound's gap is typically 0.6 to 1.1 eV too narrow, and can close."], "structure": {"cell": {"a": 13.53, "b": 5.855, "c": 7.227, "beta": 98.77}, "sites": [["Cu", "4e", 0.0241, 0.1957, 0.0789], ["C", "4e", 0.167, 0.6451, 0.7302], ["C", "4e", 0.2385, 0.2098, 0.1889], ["C", "4e", 0.2567, 0.7192, 0.8364], ["C", "4e", 0.3296, 0.1399, 0.2854], ["C", "4e", 0.3392, 0.5777, 0.8643], ["N", "4e", 0.158, 0.0722, 0.1641], ["H", "4e", 0.2277, 0.1199, 0.6308], ["H", "4e", 0.261, 0.6102, 0.3945], ["H", "4e", 0.4092, 0.634, 0.9442], ["S", "4e", 0.0658, 0.6677, 0.1784], ["Cl", "4e", 0.4297, 0.1718, 0.8126]], "relaxed_in": "r²SCAN+rVV10", "starting_structure": "a measured one from the Crystallography Open Database"}, "values": {"filled_shells": {"Cu 3d": {"electrons_per_atom": 9.7, "centre_eV": -1.71, "lower_mark_eV": -3.6, "upper_mark_eV": -0.6}, "C 2p": {"electrons_per_atom": 2.4, "centre_eV": -6.44, "lower_mark_eV": -9.4, "upper_mark_eV": -3.0}, "N 2p": {"electrons_per_atom": 3.2, "centre_eV": -5.98, "lower_mark_eV": -9.2, "upper_mark_eV": -2.9}, "H 1s": {"electrons_per_atom": 0.6, "centre_eV": -7.43, "lower_mark_eV": -9.4, "upper_mark_eV": -5.1}, "S 3p": {"electrons_per_atom": 4.4, "centre_eV": -3.9, "lower_mark_eV": -7.1, "upper_mark_eV": -0.7}, "Cl 3p": {"electrons_per_atom": 5.0, "centre_eV": -5.23, "lower_mark_eV": -8.4, "upper_mark_eV": -3.4}}, "shares_within_0.3_eV_of_the_valence_band_top_percent": {"Cu 3d": 50, "S 3p": 29, "C 2p": 10, "N 2p": 5, "Cl 3p": 1, "the rest": 4}, "shares_within_0.3_eV_of_the_conduction_band_bottom_percent": {"C 2p": 64, "N 2p": 22, "Cu 3d": 3, "S 3p": 2, "Cl 3p": 1, "the rest": 8}, "shares_of_the_highest_filled_state_percent": {"Cu 3d": 51, "S 3p": 35, "C 2p": 6, "N 2p": 3, "Cl 3p": 1, "the rest": 5}, "shares_of_the_lowest_empty_state_percent": {"C 2p": 60, "N 2p": 23, "Cu 3d": 3, "S 3p": 2, "Cl 3p": 1, "the rest": 11}}, "ground_state": {"method": "r²SCAN+rVV10", "program": "our DFT code", "energy_above_hull_meV_per_atom": 314, "magnetic_order": "none"}, "notes_on_the_results": {"notes": ["The remaining notes are on the crystal's structure and ground state.", "Its volume ends 6% smaller than in the measured structure from which it began. The calculation leaves out thermal and zero-point expansion."]}, "run_times": {"this_property": ["Our DFT code, r²SCAN+rVV10 single point with density of states (48 atoms, 60 k-points, 400-point k-mesh for the density of states): 90 s on 16 vCPUs (AMD EPYC)."]}}